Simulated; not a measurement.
{"formula": "(VO)2(SeO3)2·5H2O", "space_group": "C2/c", "property": "a calculation that gave no result", "of": {"calculation": "magnetocrystalline anisotropy", "settings": {"functional": "r2SCAN", "self-consistent": false}}, "method": {"name": "magnetocrystalline anisotropy, for the crystal as relaxed in r²SCAN+U+rVV10 (U = 1 eV on V)", "program": "dft"}, "notes": ["The remaining notes are on the crystal's structure and ground state.", "r²SCAN+U+rVV10 can choose the wrong magnetic order, or give one to a crystal that really has none.", "A U can give moments to a compound with one d electron that really has none, as it does the metal SrVO₃, and VO₂, whose ions really pair."], "structure": {"cell": {"a": 18.486, "b": 6.236, "c": 10.374, "beta": 115.77}, "sites": [["V", "8f", 0.1359, 0.1972, 0.1031], ["H", "8f", 0.0157, 0.3369, 0.8765], ["H", "8f", 0.0285, 0.1891, 0.5536], ["H", "8f", 0.0453, 0.3926, 0.2631], ["H", "8f", 0.1357, 0.0177, 0.8495], ["H", "8f", 0.1882, 0.2261, 0.8767], ["Se", "8f", 0.2004, 0.2912, 0.6093], ["O", "4e", 0, 0.4862, 0.25], ["O", "8f", 0.0232, 0.2138, 0.9423], ["O", "8f", 0.1177, 0.232, 0.2413], ["O", "8f", 0.1239, 0.1205, 0.5924], ["O", "8f", 0.1435, 0.4895, 0.0422], ["O", "8f", 0.1652, 0.1253, 0.9214], ["O", "8f", 0.2442, 0.342, 0.7907]], "relaxed_in": "r²SCAN+U+rVV10 (U = 1 eV on V)", "starting_structure": "a measured one from the Crystallography Open Database"}, "ground_state": {"method": "r²SCAN+U+rVV10", "program": "dft", "energy_above_hull_meV_per_atom": 0, "magnetic_order": "antiferromagnetic"}, "notes_on_the_results": {"notes": ["The anisotropy is not settled, since second variation couldn't be solved, and self-consistent runs alone aren't made for an order of so low a symmetry. The finest k-mesh has 30 points, with a smearing of 0.05 eV."]}, "run_times": {"this_calculation": ["r²SCAN single point with force-theorem magnetic anisotropy, stopped by an error (54 atoms, 30 k-points, spin-polarised): 3.0 min on 16 vCPUs (Intel Xeon).", "r²SCAN single point (54 atoms, 30 k-points, spin-polarised): 95 s on 16 vCPUs (Intel Xeon).", "pymatgen, Ewald sums of magnetic dipoles: 1 s on 4 vCPUs (Intel Xeon).", "Together these used 73 vCPU-minutes."]}}